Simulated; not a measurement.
{"formula": "CdSe", "space_group": "Pmmn", "property": "refractive index and optical absorption", "method": {"name": "r²SCAN+rVV10 by independent particles, moved to HSE06's gap, without excitons, local fields, phonons or spin–orbit coupling", "program": "dft", "known_error": "In our tests on 54 crystals with direct gaps over 1.2 eV, it missed the refractive index measured below the gap by 3% on average, while Abbe numbers were about a quarter too high, and absorption near the edge was often only half the measured."}, "notes": ["The onsets share the error of HSE06's gap. In our tests on 150 semiconductors to which it gave 1 to 4 eV, HSE06 missed the measured gap by 0.3 eV on average, and was up to about 1 eV too narrow in ionic ones.", "The remaining notes are on the crystal's structure and ground state.", "The gap in r²SCAN+rVV10 is typically 20 to 30% too narrow, by our tests."], "caution": "Some of these results are doubtful; see the notes after them.", "values": {"refractive_index_at_long_wavelengths": 2.43, "electronic_permittivity": 5.91, "refractive_index_at_589_nm": 2.71, "refractive_index_at_589_nm_by_polarisation": {"along a": 2.64, "along b": 2.83, "along c": 2.66}, "birefringence_at_long_wavelengths": 0.095, "birefringence_at_589_nm": 0.186, "abbe_number": null, "onset_of_direct_absorption_at_1_per_μm_eV": 1.73, "onset_above_band_gap_eV": 0.11, "onset_of_direct_absorption_at_10_per_μm_eV": 2.8, "direct_absorption_at_589_nm_per_μm": 5.1, "efficiency_of_an_ideal_solar_cell_0.5_μm_thick_by_direct_absorption_percent": 26.9}, "measured": ["Measured on CdSe (P63mc): electronic permittivity 6.1.", "Measured on CdSe (wurtzite, P63mc): electronic permittivity 5.8.", "Measured on CdSe (P63mc): electronic permittivity 6.", "Measured on CdSe (wurtzite, P63mc): refractive index 2.57 (single crystal).", "Measured on CdSe (P63mc): refractive index 2.4861 (at 1529.5 nm, in the basal plane, 298 K).", "Measured on CdSe (wurtzite, P63mc): refractive index 2.5 (along c, 298 K, average between LO phonon and gap (n infinity)).", "Measured on CdSe (hexagonal, 6mm, P63mc): refractive index 2.54 (at 1150 nm, uniaxial).", "Measured on CdSe (P63mc): refractive index 2.45 (single crystal, in the basal plane).", "Measured on CdSe (P63mc): refractive index 2.4685 (at 4000 nm, along c, minimum deviation in a prism).", "Measured on CdSe (P63mc): refractive index 2.42 (wavelength above 8 um).", "Measured on CdSe (hexagonal, 6mm, P63mc): refractive index 2.4475 (single crystal, at 10000 nm, along c).", "Measured on CdSe (P63mc): size of the birefringence 0.019 (single crystal, positive uniaxial).", "Measured on CdSe (P63mc): size of the birefringence 0.019 (single crystal, positive (ne > no))."], "structure": {"origin_choice": 2, "cell": {"a": 4.317, "b": 13.454, "c": 6.321}, "sites": [["Cd", "2a", 0.25, 0.25, 0.0788], ["Cd", "4e", 0.25, 0.6062, 0.4354], ["Se", "2b", 0.25, 0.75, 0.1585], ["Se", "4e", 0.25, 0.0912, 0.3241]], "relaxed_in": "r²SCAN+rVV10", "starting_structure": "a calculated one from the Alexandria database"}, "ground_state": {"method": "r²SCAN+rVV10", "program": "dft", "energy_above_hull_meV_per_atom": 94, "magnetic_order": "none"}, "notes_on_the_results": {"notes": ["Every transition is moved up by 0.49 eV, which makes the least direct gap 1.61 eV, as in HSE06. That is also its band gap.", "The transition across r²SCAN+rVV10's least direct gap, at Γ, is allowed: its Kane energy 2|p|²/m is 2.77 eV, as a mean over polarisations (8.3 along a, 0.00 along b and 0.00 along c). Another strong transition lies only 0.15 eV higher, and isn't counted.", "Some polarisation reaches 1 per μm at 1.63 eV, and at 1.91 eV all of them do, a spread of 0.28 eV. By axis, it is first reached at 1.63 eV along a, 1.91 eV along b and 1.78 eV along c.", "Up to 9 eV, the mean ε₂, smoothed by 0.1 eV, has peaks of 6.5 at 4.9 eV and 7.3 at 6.1 eV.", "Light of 589 nm lies above the direct gap, so the index there is the real part of a complex one, which we haven't tested and which can change fast with the wavelength. The mean index doesn't rise from 656 nm to 486, where it is 2.73 and 2.69, so it has no Abbe number.", "Sunlight (AM1.5G) offers 25.0 mA/cm² above the band gap of 1.61 eV, of which a film 500 nm thick on a mirror, with no reflection at its front, absorbs 22.3. With only the radiative loss of a perfect absorber with that gap, a film's efficiency would be 26.9%.", "Spin–orbit coupling, which is left out, narrows the band gap by 0.07 eV, and may move the onsets by as much.", "The remaining notes are on the crystal's structure and ground state.", "The crystal lies 94 meV per atom above another structure of this formula, a measured one (COD 9016056) in space group P6_3mc."]}, "run_times": {"this_property": ["HSE06 single point (12 atoms, 64 k-points): 21 s on 32 vCPUs (AMD EPYC).", "r²SCAN+rVV10 single point with independent-particle optics (12 atoms, 60 k-points, 30-point k-mesh for the optics, 173 bands, k·p interpolation between the k-points): 69 s on 4 vCPUs (AMD EPYC).", "r²SCAN+rVV10 single point with independent-particle optics (12 atoms, 60 k-points, 1 k-point for the optics, 20 empty bands): 33 s on 4 vCPUs (AMD EPYC).", "Together these used 18 vCPU-minutes."]}}